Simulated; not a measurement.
{"formula": "CaSiAs2", "space_group": "I-42d", "property": "piezoelectric response", "method": {"name": "r²SCAN, from the Berry phases and stresses of strained cells, the Born charges and the vibrations at Γ, at 0 K", "program": "dft", "known_error": "In our tests of r²SCAN on three crystals like wurtzite, d₃₃ was 2 to 20% from the measured one, and a soft crystal's coefficients, or those whose electrons' and atoms' parts largely cancel, can be much further off."}, "notes": ["The coefficients are the independent ones of one domain, in Voigt's notation, with x along a and y in the plane of a and b. e is for a held strain, and d for a free crystal. Both change sign in the inverted crystal.", "The remaining notes are on the crystal's structure and ground state.", "The gap in r²SCAN is typically 20 to 30% too narrow, by our tests."], "values": {"largest_longitudinal_e_C_per_m2": null, "largest_longitudinal_d_pC_per_N": null, "largest_shear_d_pC_per_N": null, "size_of_hydrostatic_d_pC_per_N": null, "largest_longitudinal_g_mV_m_per_N": null, "largest_thickness_coupling_k2_percent": null, "largest_shear_thickness_coupling_k2_percent": null, "largest_clamped_film_e31f_C_per_m2": null, "largest_harvesting_figure_GPa": null, "e_C_per_m2": null, "d_pC_per_N": null}, "structure": {"cell": {"a": 6.816, "c": 8.319}, "sites": [["Ca", "4a", 0, 0, 0], ["Si", "4b", 0, 0, 0.5], ["As", "8d", 0.322, 0.25, 0.125]], "relaxed_in": "r²SCAN", "starting_structure": "a calculated one from the Alexandria database"}, "ground_state": {"method": "r²SCAN", "program": "dft", "energy_above_hull_meV_per_atom": 73, "magnetic_order": "none"}, "notes_on_the_results": {"notes": ["No reliable coefficients were found. With the atoms free, the lowest eigenvalue of the elastic constants, which counts a shear's constant twice, is −184.7 GPa, and still −145.5 GPa with the vibrations and strains stiffened by their likely error, so in this method the structure is mechanically unstable. The lowest eigenvalue belongs to the strain ε₆, with x along a and y in the plane of a and b. What the strained cells gave in r²SCAN follows. Those numbers are for a cell that is held in this shape, and don't count as results. Elastic constants, with the atoms free and no field: C₁₁ = 130, C₁₂ = 46.8, C₁₃ = 37.4, C₃₃ = 42.3, C₄₄ = 22.8 and C₆₆ = −92.4 GPa. Piezoelectric stress coefficients, with x along a and y in the plane of a and b: e₁₄ = 0.41 and e₃₆ = 6.63 C/m²."]}, "run_times": {"this_property": ["r²SCAN DFPT Γ-point phonons, permittivity and Born charges with their ground state (8 atoms, 72 k-points, further k-points of its own for the field's response): 23 s on 16 vCPUs (AMD EPYC).", "r²SCAN DFPT Γ-point phonons with their ground state (8 atoms, 7×7×7 k-mesh): 42 s on 16 vCPUs (Intel Xeon).", "r²SCAN single point with Berry-phase polarisation, 5 runs (8 atoms, 6×6×6 k-mesh): 15 to 28 s each on 4 vCPUs (Intel Xeon), summing to 1.9 min.", "Together these used 25 vCPU-minutes."]}}